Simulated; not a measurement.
{"formula": "Mg2Pd2Zn3", "space_group": "C2/m", "property": "plasma frequency and Fermi velocity", "method": {"name": "r²SCAN", "program": "The DFT code and BoltzTraP2 26.3.1", "known_error": "In our tests on 28 metals, its plasma frequencies missed the measured ones by 13% in the median and were mostly too high, most of all in the magnets Fe and FeSn, at 1.7 and 2.6 times the measured."}, "notes": ["BoltzTraP2 interpolated the bands from 1513 irreducible k-points. The sums over the Fermi surface are at 300 K, without spin–orbit coupling. The plasma frequency is Drude's, unscreened. All electrons are taken to have one mean free path λ, which isn't calculated. Correlations that make electrons heavier are left out."], "values": {"plasma_frequency_eV": 6.1, "rms_fermi_velocity_1e5_m_per_s": 9.29, "resistivity_times_mean_free_path_1e-16_ohm_m2": 13.0, "lowest_plasma_frequency_eV": 4.69, "highest_plasma_frequency_eV": 7.2, "resistivity_times_mean_free_path_along_best_axis_1e-16_ohm_m2": 9.89, "resistivity_times_mean_free_path_along_worst_axis_1e-16_ohm_m2": 20.1}, "structure": {"cell": {"a": 9.148, "b": 3.782, "c": 6.168, "beta": 95.14}, "sites": [["Mg", "4i", 0.1376, 0, 0.4264], ["Pd", "4i", 0.4277, 0, 0.2641], ["Zn", "2a", 0, 0, 0], ["Zn", "4i", 0.2813, 0, 0.8678]], "relaxed_in": "r²SCAN", "starting_structure": "a calculated one from the Alexandria database"}, "ground_state": {"method": "r²SCAN", "program": "dft", "energy_above_hull_meV_per_atom": 63, "magnetic_order": "none"}, "notes_on_the_results": {"notes": ["The plasma frequency is 7.20 eV along b, 6.14 at 3° from [10−1] and 4.69 at 26° from [101], with a root mean square of 6.10. On their own k-mesh, these sums have 0.25 states per eV and atom at the Fermi level.", "The resistivity times λ is 9.89 × 10⁻¹⁶ Ω m² along b, 12.4 at 8° from [10−1] and 20.1 at 25° from the normal to the ab plane, with a harmonic mean of 13.0."]}, "run_times": {"this_property": ["r²SCAN single point with band energies, 5 runs (7 atoms, 480 k-points): from 8 s (bands at 208 k-points) to 14 s (bands at 1,513 k-points) on 16 vCPUs, summing to 52 s.", "BoltzTraP2, band interpolation and Boltzmann transport, 3 runs (7 atoms, 5 bands): from 14 s (208 irreducible k-points) to 21 s (1,513 irreducible k-points) on 4 vCPUs (AMD EPYC), summing to 49 s.", "Together these used 17 vCPU-minutes."]}}